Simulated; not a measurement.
{"formula": "AlAsO4", "space_group": "I-4", "property": "piezoelectric response", "method": {"name": "r²SCAN, from the Berry phases and stresses of strained cells, the Born charges and the vibrations at Γ, at 0 K", "program": "dft", "known_error": "In our tests of r²SCAN on three crystals like wurtzite, d₃₃ was 2 to 20% from the measured one, and a soft crystal's coefficients, or those whose electrons' and atoms' parts largely cancel, can be much further off."}, "notes": ["The coefficients are the independent ones of one domain, in Voigt's notation, with x along a and y in the plane of a and b. e is for a held strain, and d for a free crystal. Both change sign in the inverted crystal.", "The remaining notes are on the crystal's structure and ground state.", "A real form can lie above another if it is made at high pressure or temperature. DFT can also misrank two forms, as r²SCAN puts rutile above anatase, and hcp Co above bcc.", "The gap in r²SCAN is typically 20 to 30% too narrow, by our tests."], "caution": "The crystal's structure or ground state is in some doubt; see the notes after the results.", "structure": {"cell": {"a": 5.088, "c": 7.556}, "sites": [["Al", "2a", 0, 0, 0], ["As", "2c", 0, 0.5, 0.25], ["O", "8g", 0.1268, 0.2587, 0.126]], "relaxed_in": "r²SCAN", "starting_structure": "a calculated one from the Materials Project"}, "values": {"largest_longitudinal_e_C_per_m2": 0.19, "largest_longitudinal_d_pC_per_N": 4.9, "largest_shear_d_pC_per_N": 14.3, "size_of_hydrostatic_d_pC_per_N": 0.0, "largest_longitudinal_g_mV_m_per_N": 130, "largest_thickness_coupling_k2_percent": 1.9, "largest_shear_thickness_coupling_k2_percent": 3.9, "largest_clamped_film_e31f_C_per_m2": 0.3, "largest_harvesting_figure_GPa": 2.4, "e_C_per_m2": {"e14": 0.06, "e15": -0.08, "e31": -0.15, "e36": 0.26}, "d_pC_per_N": {"d14": 4.0, "d15": -4.7, "d31": -1.9, "d36": 13.8}, "elastic_constants_GPa": {"C11": 59.0, "C12": -14.0, "C13": 17.8, "C33": 52.4, "C44": 16.2, "C66": 19.0, "C16": -0.6}}, "ground_state": {"method": "r²SCAN", "program": "dft", "energy_above_hull_meV_per_atom": 13, "magnetic_order": "none"}, "notes_on_the_results": {"notes": ["The longitudinal e is largest in size along (x, y, z) = (0.36, 0.73, 0.58), at +0.19 C/m². Of that, −0.17 comes from the electrons with the atoms held, and +0.36 from the atoms' shifts, to which the vibration at 613 cm⁻¹ (48% Al, 33% O and 19% As, by kinetic energy) gives +0.32.", "A plate's most nearly longitudinal thickness vibration has a coupling k² of up to 1.9%, with the plate's normal along (x, y, z) = (0.44, 0.70, 0.56). Along it, the static permittivity with the cell held is 4.0, and the stiffness against stretching is 48 GPa. A shear thickness vibration's k² is up to 3.9%, with the normal along (x, y, z) = (0.05, 0.67, 0.74). Its motion is along (x, y, z) = (0.96, 0.17, −0.23), with an e of 0.16 C/m² in size and a stiffness at zero field of 17.3 GPa. The static permittivity along that normal is 4.1.", "In a film that its substrate holds in the plane, the transverse coefficient e₃₁,f, which is the charge on its faces for a stretch in the plane, is up to 0.30 C/m² in size, with the film's normal along c. With that normal, e₃₁,f is −0.30 C/m² for a stretch along (x, y, z) = (0.86, −0.51, 0.00), against +0.30 for one across that. Of the −0.30, +0.23 comes from the electrons with the atoms held, and −0.53 from the atoms' shifts, to which the vibration at 919 cm⁻¹ (85% O, by kinetic energy) gives −0.45. The harvesting figure e₃₁,f²/ε is up to 2.4 GPa, with the normal along c, where the film's relative permittivity is 4.4.", "In size, the largest longitudinal d is 4.9 pC/N, along (x, y, z) = (0.40, 0.71, 0.58). The largest voltage coefficient g of a plate with electrodes on its faces, which is d over the free crystal's permittivity, both along its normal, is 130 mV m/N, along (x, y, z) = (0.41, 0.73, 0.55). The largest shear coefficient of any cut is 14.3 pC/N in size, with the field along c, and the shear in the plane normal to the field. The crystal isn't polar, so an equal pressure on all sides gives no polarisation.", "The remaining notes are on the crystal's structure and ground state.", "The crystal lies 13 meV per atom above another structure of this formula, a measured one (COD 9008401) in space group P3_221."]}, "run_times": {"this_property": ["r²SCAN DFPT Γ-point phonons, permittivity and Born charges with their ground state (6 atoms, 5×5×5 k-mesh, further k-points of its own for the field's response): 10 s on 16 vCPUs (AMD EPYC).", "r²SCAN single point with Berry-phase polarisation, 5 runs (6 atoms, 5×5×5 k-mesh): 6 to 10 s each on 4 vCPUs (AMD EPYC), summing to 40 s.", "Together these used 5.3 vCPU-minutes."]}}